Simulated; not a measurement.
{"formula": "SrZnTi2O6", "space_group": "C2/c", "property": "band gap under pressure", "method": {"name": "r²SCAN, from cells of slightly less and more volume with the shape and atoms relaxed, at 0 K", "program": "dft", "known_error": "In our tests of r²SCAN on nine mostly stiff crystals without moments, the gap's dE/d ln V was on average 1.0 eV from the measured one and its dE/dP 7 meV per GPa, though a soft crystal's error per GPa can be many times that."}, "notes": ["The remaining notes are on the crystal's structure and ground state.", "In a wide-gap oxide of Ti, V, Nb, Ta, Mo or W, the gap in r²SCAN is typically 0 to 15% below the measured edge of absorption, by our tests."], "caution": "Some of these results are doubtful; see the notes after them.", "values": {"gap_slope_with_pressure_meV_per_GPa": 4.8, "gap_slope_with_log_volume_eV": -0.43, "least_direct_gap_slope_with_log_volume_eV": -0.24, "hydrostatic_bulk_modulus_GPa": 90.0}, "structure": {"cell": {"a": 9.247, "b": 11.028, "c": 6.262, "beta": 114.74}, "sites": [["Sr", "4e", 0, 0.1061, 0.25], ["Zn", "4e", 0, 0.7973, 0.25], ["Ti", "8f", 0.146, 0.4212, 0.1734], ["O", "8f", 0.0958, 0.2713, 0.06], ["O", "8f", 0.1181, 0.4558, 0.4535], ["O", "8f", 0.1379, 0.0808, 0.6889]], "relaxed_in": "r²SCAN", "starting_structure": "a calculated one from the Alexandria database"}, "ground_state": {"method": "r²SCAN", "program": "dft", "energy_above_hull_meV_per_atom": 69, "band_gap_eV": 3.75, "magnetic_order": "none"}, "notes_on_the_results": {"notes": ["With 2% less and more volume (steps of 0.02 in ln V), and the shape and atoms relaxed, the pressure changes by +1.85 and −1.75 GPa, which is a bulk modulus of 90.0 GPa. Each 1% of volume changes a by 0.35%, b by 0.42% and c by 0.17%, and the angles too.", "The r²SCAN gap changes by +9 meV when squeezed and by −8 meV when stretched, so dE/d ln V is −0.43 eV and dE/dP is 4.8 meV per GPa.", "The least direct gap changes by +5 meV when squeezed and by −4 meV when stretched, so its dE/d ln V is −0.24 eV and its dE/dP is 2.6 meV per GPa.", "Its elastic constants didn't settle whether the structure is mechanically stable, and these results are for it with its symmetry kept.", "A slope of under 1 eV in the volume is within the method's error, so even its sign is unsure."]}, "run_times": {"this_property": ["r²SCAN relaxation in a fixed cell, 9 runs (20 atoms, 144 k-points): from 8 s (2 steps) to 39 s (4 steps) on 16 vCPUs, summing to 3.1 min.", "r²SCAN single point with band energies, 3 runs (20 atoms, 36 k-points, bands at 51 k-points): 6 to 10 s each on 16 vCPUs (AMD EPYC), summing to 24 s.", "Together these used 57 vCPU-minutes."]}}